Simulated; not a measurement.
{"formula": "MnAl2Te4", "space_group": "P-42m", "property": "band gap and magnetic moments under pressure", "method": {"name": "r²SCAN+rVV10, from cells of slightly less and more volume with the shape and atoms relaxed, at 0 K", "program": "dft", "known_error": "In our tests of r²SCAN on nine mostly stiff crystals without moments, the gap's dE/d ln V was on average 1.0 eV from the measured one and its dE/dP 7 meV per GPa, though a soft crystal's error per GPa can be many times that, and those tests say nothing of a magnet's slopes."}, "notes": ["The slopes leave out spin–orbit coupling, which can change them.", "The remaining notes are on the crystal's structure and ground state.", "Without a U, the gap in r²SCAN+rVV10 of a compound with moments on an open d shell can be several times too narrow.", "r²SCAN+rVV10 can choose the wrong magnetic order, or give one to a crystal that really has none."], "caution": "The crystal's structure or ground state is in some doubt; see the notes after the results.", "structure": {"cell": {"a": 5.929, "c": 6.23}, "sites": [["Mn", "1a", 0, 0, 0], ["Al", "2f", 0.5, 0, 0.5], ["Te", "4n", 0.2685, 0.2685, 0.2437]], "relaxed_in": "r²SCAN+rVV10", "starting_structure": "a calculated one from the Alexandria database"}, "values": {"gap_slope_with_pressure_meV_per_GPa": -59.2, "gap_slope_with_log_volume_eV": 2.13, "least_direct_gap_slope_with_log_volume_eV": 1.74, "log_moment_slope_with_log_volume": 0.06, "hydrostatic_bulk_modulus_GPa": 36.0}, "ground_state": {"method": "r²SCAN+rVV10", "program": "dft", "energy_above_hull_meV_per_atom": 10, "band_gap_eV": 1.28, "band_gap_with_spin_orbit_eV": 1.2, "magnetic_order": "antiferromagnetic"}, "notes_on_the_results": {"notes": ["With 2% less and more volume (steps of 0.02 in ln V), and the shape and atoms relaxed, in the same magnetic order, the pressure changes by +0.75 and −0.69 GPa, which is a bulk modulus of 36.0 GPa. Each 1% of volume changes a by 0.27% and c by 0.45%.", "The r²SCAN+rVV10 gap changes by −43 meV when squeezed and by +42 meV when stretched, so dE/d ln V is 2.13 eV and dE/dP is −59.2 meV per GPa.", "The least direct gap changes by −35 meV when squeezed and by +35 meV when stretched, so its dE/d ln V is 1.74 eV and its dE/dP is −48.3 meV per GPa.", "The integral of the spin density's size, which is 0.71 μB per atom, changes by −0.12% when squeezed and by +0.12% when stretched, so d ln m/d ln V is 0.06.", "The remaining notes are on the crystal's structure and ground state.", "The crystal lies 10 meV per atom above another structure of this formula, one built by analogy with a form of MnIn₂Te₄, in space group I-4."]}, "run_times": {"this_property": ["r²SCAN+rVV10 relaxation in a fixed cell, 5 runs (14 atoms, 96 k-points, spin-polarised): from 15 s (1 step) to 42 s (3 steps) on 16 vCPUs (Intel Xeon), summing to 2.5 min.", "r²SCAN+rVV10 single point with band energies, 3 runs (14 atoms, 96 k-points, bands at 30 k-points, spin-polarised): 16 to 23 s each on 16 vCPUs, summing to 61 s.", "Together these used 57 vCPU-minutes."]}}